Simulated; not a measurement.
{"formula": "FeNiAl2", "space_group": "P4/mmm", "property": "altermagnetism and spin splitting", "method": {"name": "r²SCAN", "program": "dft", "known_error": "Its classing of a given order agreed with a second analysis for all 137 antiferromagnets in our tests, so it is as sure as the calculated order and structure."}, "notes": ["The remaining notes are on the crystal's structure and ground state.", "r²SCAN puts the magnetic metals Cr, Fe and Co too low in energy beside many of their compounds, so one that has been made can seem unstable, most of all where that element is among its competing phases.", "r²SCAN can give a metal moments that are too large, or that the real one lacks, and can choose the wrong order."], "structure": {"cell": {"a": 4.057, "c": 2.89}, "sites": [["Fe", "1a", 0, 0, 0], ["Ni", "1c", 0.5, 0.5, 0], ["Al", "2e", 0, 0.5, 0.5]], "relaxed_in": "r²SCAN", "starting_structure": "a calculated one from the Open Quantum Materials Database"}, "values": {"is_altermagnet": false, "largest_spin_moment_within_a_sphere_μB": 1.75}, "ground_state": {"method": "r²SCAN", "program": "dft", "energy_above_hull_meV_per_atom": 14, "magnetic_order": "antiferromagnetic"}, "notes_on_the_results": {"notes": ["In the calculated order, spins are opposed in all of the Fe–Fe pairs at 2.89 Å and in all at 4.06 Å. The real crystal's pattern can be another.", "It isn't an altermagnet, since a translation takes one spin's atoms to the other's, which makes the two spins' bands the same at every k-point. None of the orders that were searched is one."]}}